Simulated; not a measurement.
{"formula": "CuPd3O8", "space_group": "C2/m", "property": "magnetic ground state among collinear orders", "method": {"name": "r²SCAN+rVV10", "program": "dft", "known_error": "On insulators without a U in our tests, it told rightly whether a magnet has a net moment or is an antiferromagnet in 124 of 135, missed measured ordered moments by 0.4 μB on average, and gave an order to 9 of 22 that really have none. Its competing phases and elements may have used any of our builds. Put on one zero, their energies agreed within 0.13 meV per atom in nine of ten, but about one magnetic run in fifty ended in another state."}, "notes": ["The moments are spins alone, and a site's is that within a sphere whose radius is about 0.4 of its atom's shortest bond.", "A label such as O1 counts that element's sites, in the structure's order.", "r²SCAN binds monovalent Cu in oxides too weakly against divalent Cu and the metal, by about 0.1 eV for each Cu atom in our test against measurement. So it makes Cu₂O unstable against CuO and Cu, though the real one is stable.", "Without a U, the gap in r²SCAN+rVV10 of a compound with moments on an open d shell can be several times too narrow."], "caution": "Some of these results are doubtful; see the notes after them.", "structure": {"cell": {"a": 9.162, "b": 5.986, "c": 5.499, "beta": 118.03}, "sites": [["Cu", "2a", 0, 0, 0], ["Pd", "2b", 0, 0.5, 0], ["Pd", "4f", 0.25, 0.25, 0.5], ["O", "4i", 0.2534, 0, 0.2646], ["O", "4i", 0.2568, 0, 0.7455], ["O", "8j", 0.0091, 0.2369, 0.2352]], "relaxed_in": "r²SCAN+rVV10", "starting_structure": "a calculated one from the Alexandria database"}, "values": {"magnetic_order": "antiferromagnetic", "kind_of_order_is_decided_in_this_method": true, "net_moment_μB_per_formula_unit": 0.0, "site_moments_μB": {"Cu": [0.42, -0.42], "O1": [0.26, -0.26]}, "list_of_orders": [{"order": "parallel spins (0.6 μB on Cu)", "energy_meV_per_magnetic_atom": 0}, {"order": "spins opposed in 1/6 of the Cu–Cu pairs at 5.47 Å (0.6 μB on Cu)", "energy_meV_per_magnetic_atom": 6.0}, {"order": "the ground state's order (spins opposed in 1/3 of the Cu–Cu pairs at 5.47 Å)", "energy_meV_per_magnetic_atom": 16.4}, {"order": "spins opposed in all of the Cu–Cu pairs at 5.47 Å (0.6 μB on Cu)", "energy_meV_per_magnetic_atom": 26}]}, "ground_state": {"method": "r²SCAN+rVV10", "program": "dft", "energy_above_hull_meV_per_atom": 122}, "notes_on_the_results": {"notes": ["By their coarse meshes of k-points, the list's energies can be several meV off.", "The crystal's relaxation began in space group R-3m with 12 atoms in the primitive cell, and didn't keep that symmetry.", "Spins are parallel out to 5.47 Å, and opposed in all of the Cu–Cu pairs at 5.50 Å and in none at 5.99 Å. The spins form alternating (001) layers, 4.9 Å apart.", "This is the lowest state found from 20 collinear starts. The list's distances and energies, per Cu, are from rougher runs with fewer k-points, on the structure relaxed from parallel spins. With the two compared states relaxed and with the full k-points, this state lies 15.0 meV per Cu below parallel spins. The list leaves out further states, from +27 up.", "This order ends lower than in the list, after a relaxation that shifts atoms by up to 0.12 Å."]}}